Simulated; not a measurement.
{"formula": "VS2", "space_group": "P6_3mc", "property": "one free layer's structure and bands, and the energy to peel it off the crystal", "method": {"name": "r²SCAN+rVV10, with HSE06 for the gap that is marked so", "program": "dft", "known_error": "Layers with moments or a Hubbard U are all but untested against measurement, and in our tests of r²SCAN+rVV10 on others its exfoliation energies lay within the wide scatter of measurements for three crystals and 35% under the one measurement for a fourth, the gaps of 11 monolayers were on average a fifth narrower than tunnelling spectra give on a substrate (which itself narrows them), and the ionisation energies of three dichalcogenides were within 0.15 eV of the usual values on a substrate, so that with the narrow gaps their affinities came out 0.4 to 0.6 eV too large, while wide-gap BN's ionisation energy was 1.5 eV too small. Those tests were all without HSE06."}, "notes": ["The layer's values leave out spin–orbit coupling.", "The shortest contact between the crystal's layers is S–S.", "The layer was relaxed with about 14 Å of vacuum between its images, keeping its symmetry, and wasn't tested for distortions or unstable vibrations. Its cell is converged to about 0.3% by its stress, with any steps made between relaxations in fixed cells.", "The space group and the ground state are the bulk crystal's, as are the sizes of the errors in the later notes, though their warnings about the method hold for the layer too.", "The remaining notes are on the crystal's structure and ground state.", "r²SCAN+rVV10 can choose the wrong magnetic order, or give one to a crystal that really has none."], "caution": "Some of these results are doubtful; see the notes after them.", "structure": {"free_layer": {"layer_group_in_its_standard_setting": "p-6m2", "cell": {"a": 3.176, "b": 3.176, "gamma": 120.0}, "columns": ["element", "x", "y", "height_Å", "moment_within_its_sphere_μB"], "atoms": [["V", 0.3333, 0.6667, 0.0, 0.92], ["S", 0.6667, 0.3333, -1.481, -0.07], ["S", 0.6667, 0.3333, 1.481, -0.07]], "relaxed_in": "r²SCAN+rVV10"}, "bulk_crystal": {"cell": {"a": 3.176, "c": 24.196}, "sites": [["V", "2b", "1/3", "2/3", 0], ["V", "2b", "1/3", "2/3", 0.2492], ["S", "2a", 0, 0, 0.061], ["S", "2a", 0, 0, 0.4387], ["S", "2b", "1/3", "2/3", 0.6881], ["S", "2b", "1/3", "2/3", 0.8104]], "relaxed_in": "r²SCAN+rVV10", "starting_structure": "a calculated one from the Open Quantum Materials Database"}}, "values": {"exfoliation_energy_meV_per_Å2": 21.7, "exfoliation_energy_meV_per_atom": 63, "layer_band_gap_eV": 0.48, "layer_gap_is_direct": false, "layer_least_direct_gap_within_one_spin_eV": 0.79, "layer_valence_top_at": "Γ", "layer_conduction_bottom_at": "a point 0.8 of the way from Γ to M", "layer_band_gap_hse06_eV": 0.9, "layer_ionisation_energy_eV": 6.3, "layer_electron_affinity_eV": 5.82, "layer_magnetic_order": "ferromagnetic", "layer_net_moment_μB_per_formula_unit": 1.0, "layer_thickness_between_outermost_nuclei_Å": 2.96, "layer_strain_when_freed_percent": 0.0, "layer_spacing_in_the_crystal_Å": 6.05, "shortest_contact_between_layers_Å": 3.58}, "ground_state": {"method": "r²SCAN+rVV10", "program": "dft", "energy_above_hull_meV_per_atom": 13, "magnetic_order": "ferrimagnetic", "kind_of_order_is_decided_in_this_method": false}, "notes_on_the_results": {"notes": ["The edges of the layer's gap belong to opposite spins.", "Where the edges lie is less sure than the gap, since other valleys may come close.", "In HSE06, by the DFT code, at the same positions and without spin–orbit coupling, the layer's gap is 0.90 eV. The crystal's gap in HSE06 is 0.63 eV.", "The free layer keeps the order of spins that it has within the crystal, though the crystal as a whole is ferrimagnetic, and no other was tried.", "The remaining notes are on the crystal's structure and ground state.", "The crystal's relaxation began in space group C222_1 with 12 atoms in the primitive cell, and didn't keep that symmetry, though it ended within 0.03 Å of some that it had lacked.", "The magnetic order is undecided, since the lowest states are too close to rank with confidence. Its opposed V moments are equal, as in an antiferromagnet, and it counts as ferrimagnetic only because no symmetry relates their sites.", "Calculated moments can open a gap as narrow as this crystal's in one that is really a metal, as r²SCAN's do in TaSe₂, though a real gap may also be wider."]}, "run_times": {"this_property": ["r²SCAN+rVV10 single point, 6 runs (12 atoms, 972 k-points, spin-polarised): 76 s to 1.7 min each on 16 vCPUs (AMD EPYC), summing to 8.9 min.", "r²SCAN+rVV10 single point, 3 runs (3 atoms, spin-polarised, cell with vacuum): from 8 s (100 k-points) to 27 s (324 k-points) on 4 vCPUs (AMD EPYC), summing to 61 s.", "r²SCAN+rVV10 relaxation in a fixed cell, 4 runs (3 atoms, 324 k-points, spin-polarised, cell with vacuum, 3 steps): 14 to 16 s each on 4 vCPUs (AMD EPYC), summing to 62 s.", "r²SCAN+rVV10 single point with band energies, 2 runs (3 atoms, 100 k-points, spin-polarised, cell with vacuum): 14 s (bands at 41 k-points) and 16 s (bands at 117 k-points) on 4 vCPUs (AMD EPYC).", "HSE06 single point with band energies, 4 runs (spin-polarised): from 24 s (3 atoms, 98 k-points, bands at 5 k-points, cell with vacuum) to 1.9 min (12 atoms, 49 k-points, bands at 9 k-points) on 16 vCPUs (AMD EPYC), summing to 5.5 min.", "PBEsol+U single point, 7 runs (25 k-points, spin-polarised): from 5 s (3 atoms, cell with vacuum) to 16 s (12 atoms) on 4 vCPUs (AMD EPYC), summing to 90 s.", "HSE06 single point (3 atoms, 98 k-points, spin-polarised, cell with vacuum): 13 s on 16 vCPUs (AMD EPYC).", "PBEsol+U search for the lowest filling of the orbitals (12 atoms, 25 k-points, spin-polarised, light settings): 37 s on 4 vCPUs (AMD EPYC).", "Together these used 4.2 vCPU-hours."]}}